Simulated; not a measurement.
{"formula": "YRhGaAl4", "space_group": "P4/mmm", "property": "Bader charges", "method": {"name": "r²SCAN, with Bader's analysis of the density", "program": "our DFT code", "known_error": "In our tests on over 100 crystals, our DFT code's and VASP's mean charges of an element differed by 0.01 e in the median, and by about 0.3 e at most, in perchlorates, where our DFT code's match a calculation with all the electrons."}, "notes": ["A Bader charge is not an oxidation state: in a salt it's usually smaller, and in an alloy it also counts how the atoms share the space.", "Our own script averages the atoms' charges, and gives any maximum of the density on a bond between two like atoms of a non-metal or metalloid to those atoms.", "Electrons between the atoms, as in an electride, count as an atom's unless the density has a maximum there."], "structure": {"cell": {"a": 4.257, "c": 6.908}, "sites": [["Y", "1a", 0, 0, 0], ["Rh", "1b", 0, 0, 0.5], ["Ga", "1c", 0.5, 0.5, 0], ["Al", "4i", 0, 0.5, 0.3064]], "relaxed_in": "r²SCAN", "starting_structure": "a calculated one from the Open Quantum Materials Database"}, "values": {"mean_charges_e": {"Y": 1.38, "Rh": -4.54, "Ga": -1.1, "Al": 1.06}, "mean_basin_volumes_Å3": {"Y": 15.2, "Rh": 37.4, "Ga": 23.6, "Al": 12.2}}, "ground_state": {"method": "r²SCAN", "program": "our DFT code", "energy_above_hull_meV_per_atom": 43, "magnetic_order": "none"}, "run_times": {"this_property": ["Our DFT code, r²SCAN single point with Bader charges (7 atoms, 640 k-points): 20 s on 4 vCPUs (AMD EPYC)."]}}